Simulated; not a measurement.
{"formula": "Ba3Sr2Ca3", "space_group": "Immm", "property": "magnetic moments under pressure", "method": {"name": "r²SCAN, from cells of slightly less and more volume with the shape and atoms relaxed, at 0 K", "program": "dft", "known_error": "In our tests of r²SCAN on three strongly magnetic metals, the net moment's fall with pressure was within 12% of the measured one in two of them, but three times too small in YFe₂, and in 29 crystals whose d ln m/d ln V was 1 or more, another meta-GGA found no magnetic order in half, and typically differed by a factor of two in the rest."}, "caution": "Some of these results are doubtful; see the notes after them.", "values": {"log_moment_slope_with_log_volume": null, "hydrostatic_bulk_modulus_GPa": 11.8}, "structure": {"cell": {"a": 4.743, "b": 6.816, "c": 27.261}, "sites": [["Ba", "2a", 0, 0, 0], ["Ba", "4j", 0.5, 0, 0.3752], ["Sr", "4i", 0, 0, 0.2428], ["Ca", "2c", 0.5, 0.5, 0], ["Ca", "4j", 0.5, 0, 0.1235]], "relaxed_in": "r²SCAN", "starting_structure": "a calculated one from the Alexandria database"}, "ground_state": {"method": "r²SCAN", "program": "dft", "energy_above_hull_meV_per_atom": 19, "magnetic_order": "ferromagnetic", "kind_of_order_is_decided_in_this_method": false}, "notes_on_the_results": {"notes": ["Those differ slightly, which adds to the error of any difference between the runs, and can by itself fail a check.", "With 2% less and more volume (steps of 0.02 in ln V), and the shape and atoms relaxed, in the same magnetic order, the pressure changes by +0.24 and −0.23 GPa, which is a bulk modulus of 11.8 GPa. Each 1% of volume changes a by 0.22%, b by 0.38% and c by 0.40%.", "The integral of the spin density's size, which is 0.52 μB per atom, changes by +0.08% when squeezed and by −0.12% when stretched, but some spins turn over, so no slope is given.", "Its elastic constants didn't settle whether the structure is mechanically stable, and these results are for it with its symmetry kept.", "The remaining notes are on the crystal's structure and ground state.", "The magnetic order is undecided, since no order with opposed spins was tried. DFT often gives a metal weak moments that the real one lacks, so this one's may not be real."]}, "run_times": {"this_property": ["r²SCAN relaxation in a fixed cell, 9 runs (8 atoms, 288 k-points, spin-polarised): from 55 s (1 step) to 12 min (4 steps) on 16 vCPUs (Intel Xeon), summing to 32 min.", "r²SCAN relaxation in a fixed cell (8 atoms, 288 k-points, spin-polarised, 2 steps): 15 min on 16 vCPUs (Intel Xeon).", "Together these used 12 vCPU-hours."]}}